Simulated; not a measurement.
{"step": "SiClOCH3* → SiOCH3* + Cl*", "face": "HfSi(210)", "about": "Part of a network of reactions for the thermal atomic layer deposition of HfSi on itself. The slab was cut from the crystal at rev-vdW-DF2's lattice (a = 6.878, b = 3.778, c = 5.234 Å), and is 6.0 Å thick, with its lowest 42% of atoms held and Si outermost. In rev-vdW-DF2 it had the lowest surface energy of 39 endings of 9 low-index faces that aren't polar, each in its smallest cell, at chemical potentials midway between those of the film's equilibria with its two neighbouring solids. In rev-vdW-DF2's tests of this slab with Cl, CO and an adatom, a finer k-mesh than the energies' moved an energy of adsorption by up to 0.004 eV (0.2%), a wider cell (where the site was the same) by 0.009 eV (0.5%), and more held layers by 0.07 eV (4.1%), where the percentages are of those energies' mean size.", "method": "Plane-wave PAW DFT in our DFT code. rev-vdW-DF2 made the structures and vibrations, from starts that learned potentials proposed, and r²SCAN+rVV10, optB88-vdW and RPBE are single points on those structures. optB88-vdW is close kin to rev-vdW-DF2, so their agreement shows little, and RPBE has no dispersion, so it binds large fragments too weakly. A star marks what is adsorbed. Each fragment is alone in its cell on a clean face, where a film that grows is crowded and rough. Energies are electronic, with no zero-point energy unless they say so. The slab is Hf24Si24, with its lowest 20 atoms held, in a cell of 1.07 nm² by 25 Å, with a dipole correction. Its k-mesh is 2×2 shifted for structures and 3×3 for energies, which are extrapolated from a Gaussian smearing of 0.2 eV. Each energy had a search for lower electronic states. rev-vdW-DF2's also tested for a magnet, and the other methods have spin only where it found one. Wavenumbers are with the slab held still, so by the reduced mass the stretch of a bond to one of its atoms is too low, by up to about half where that atom is much the lighter. Reactants and products are each at their lowest found, and apart, from runs that aren't among those timed here. Atoms count as bonded within 1.22 times the sum of their covalent radii plus 0.1 Å, and hollows of different stacking aren't told apart.", "search": "The learned potential PET-MAD began 18 scans and 40 guesses with the bonds half made, and refined the lowest, which it also tried at 24 other places. Another learned potential climbed from 32 copies of the lowest tops. DFT tried 4 of the lowest paths, and a lower one may exist. Moves between sites and conformers are taken to be faster than the step. One calculator jumped between all these structures, which is the likely cause of any warning on its trajectory's energy.", "known_errors": ["Against 15 barriers of small molecules on Ru, Rh, Ir and NiAl, derived from measurements (three are those of functionals that match molecular beams, one of them RPBE), the mean absolute error was 0.41 eV (46% of the mean size) in rev-vdW-DF2, 0.50 (55%) in r²SCAN+rVV10, 0.35 (39%) in optB88-vdW and 0.16 (18%) in RPBE. On average rev-vdW-DF2 put the 7 from the gas 0.56 eV (77%) too low, the 5 splittings on the surface 0.29 eV (31%) too low and the 3 recombinations 0.28 eV (22%) too high. In rev-vdW-DF2, 29 differences between them of over 0.2 eV (0.87 on average) were 58% off, and 86% had the right sign. So rev-vdW-DF2 missed our pass mark (0.2 eV and 25%, with differences under 50% off and 85% right in sign). RPBE met it. Trends between faces are barely tested. No measured case had a halogen, a precursor or a large ligand, or was on Mo or a silicide.", "A random 162 steps were searched again on PET-MAD alone, about three times as hard and from another seed. In rev-vdW-DF2 its top was over 0.1 eV lower (about 14% of a typical barrier) in 24, and that much higher in 11. Only 10 of the lower ones were converged saddles that lead to the products, and those were at most 0.5 eV lower.", "As a test of the program alone, VASP made r²SCAN+rVV10 single points on the same structures for 1099 steps of smaller fragments without spin. Its barriers differed from our DFT code's by a mean 0.004 eV (0.6% of their mean size), and by at most 0.03."], "outcome": "The top is a saddle that was converged on DFT's forces, with a negative curvature along its mode. DFT relaxations from its two sides gave the structures before and after it. Those could stop at 0.05 eV/Å, so either may be a shelf and no true minimum.", "top_above_the_reactants_eV": {"rev-vdW-DF2": 0.06, "r²SCAN+rVV10": 0.14, "optB88-vdW": 0.03, "RPBE": 0.08, "range": "0.11 eV, of values near zero (0.11 eV without RPBE)"}, "reaction_energy_eV": {"rev-vdW-DF2": -0.22, "r²SCAN+rVV10": -0.22, "optB88-vdW": -0.28, "RPBE": -0.34, "range": "0.12 eV, 45% of their mean size (0.06 eV without RPBE)", "signs": "agree"}, "rates": {"about": "By transition-state theory, at kT/h over the highest in free energy of the top and the two sides, with no tunnelling, diffusion or count of equivalent paths. Where two fragments meet, a constant is per site, and is to be multiplied by both coverages. The adsorbate's atoms vibrate harmonically on a rigid slab, with imaginary modes and those under 50 cm⁻¹ raised to that, which understates the entropy of what is loosely bound.", "°C": [200, 300, 400], "forward": {"rev-vdW-DF2_zero_point_change_to_the_top_eV": -0.02, "rev-vdW-DF2_prefactor_over_the_top_at_300_°C_per_s": "5.3e+12", "log10_rate_constant_per_s": {"rev-vdW-DF2": [12.2, 12.3, 12.4], "r²SCAN+rVV10": [11.4, 11.7, 11.8], "optB88-vdW": [12.5, 12.6, 12.6], "RPBE": [12.0, 12.2, 12.3], "range": [1.1, 0.9, 0.8], "range_without_RPBE": [1.1, 0.9, 0.8]}}, "backward": {"rev-vdW-DF2_zero_point_change_to_the_top_eV": -0.01, "rev-vdW-DF2_prefactor_over_the_top_at_300_°C_per_s": "4.1e+12", "log10_rate_constant_per_s": {"rev-vdW-DF2": [9.7, 10.2, 10.6], "r²SCAN+rVV10": [8.9, 9.6, 10.1], "optB88-vdW": [9.4, 10.0, 10.4], "RPBE": [8.3, 9.0, 9.6], "range": [1.4, 1.2, 1.0], "range_without_RPBE": [0.8, 0.6, 0.5]}}}, "in_rev-vdW-DF2": {"apart": {"SiClOCH3*": "O to 1 Hf; Si to 3 Hf and 1 Si; Cl to 1 Hf", "SiOCH3*": "O to 1 Hf; Si to 2 Hf and 1 Si", "Cl*": "Cl to 1 Hf"}, "along_the_path": {"before": {"eV_against_the_top_on_the_structures_mesh": -0.04, "parting_Si6–Cl7_Å": 2.28, "bonded": "O to 1 Hf; Si to 3 Hf and 1 Si; Cl to 1 Hf"}, "top": {"eV_against_the_top_on_the_structures_mesh": 0.0, "parting_Si6–Cl7_Å": 2.68, "bonded": "O to 1 Hf; Si to 2 Hf; Cl to 1 Hf"}, "after": {"eV_against_the_top_on_the_structures_mesh": -0.32, "parting_Si6–Cl7_Å": 4.47, "bonded": "O to 1 Hf; Si to 2 Hf and 1 Si; Cl to 1 Hf"}}, "at_the_top": {"bonds_to_the_slab_Å": {"O5–Hf(s)": [2.24], "Si6–Hf(s)": [2.62, 3.04], "Cl7–Hf(s)": [2.53]}, "own_bonds_Å": {"C1–H2": 1.1, "C1–H3": 1.1, "C1–H4": 1.1, "C1–O5": 1.45, "O5–Si6": 1.76, "Si6–Cl7": 2.68}, "bader_charge_e": -0.8, "bader_charges_e": {"C1": 0.45, "H2": 0.03, "H3": 0.03, "H4": 0.04, "O5": -1.37, "Si6": 0.67, "Cl7": -0.65}, "work_function_eV": {"clean": 4.4, "with_it": 4.18}, "d_band_centre_of_the_bonded_atoms_when_clean_eV": 1.4, "largest_move_of_a_slab_atom_Å": 0.24, "wavenumbers_cm-1": "71i 53 87 95 120 134 169 186 218 240 323 538 989 1129 1152 1417 1427 1438 2937 3014 3044", "structure_Å": "C1 0.00 0.00 2.90; H2 0.23 0.59 3.80; H3 -1.07 0.10 2.64; H4 0.25 -1.06 3.05; O5 0.80 0.49 1.79; Si6 1.24 2.18 1.53; Cl7 -0.90 3.62 2.23; Hf(s) 1.25 -0.28 -0.26; Hf(s) 1.95 2.91 -0.88; Hf(s) -1.07 4.28 -0.20"}}, "run_times": ["a search for a fragment's poses with the learned potential PET-MAD (55 atoms): 235 s on 16 vCPUs (Intel Xeon).", "a search for a step's saddles with the learned potential PET-MAD (55 atoms): 727 s on 16 vCPUs (Intel Xeon).", "rev-vdW-DF2 search for a saddle and its ends in our DFT code, with the learned potential PET-MAD choosing the steps, 2 runs (55 atoms): 324 to 714 s each on 16 vCPUs (AMD EPYC).", "rev-vdW-DF2 relaxation of a slab in our DFT code (48 atoms): 69 s on 16 vCPUs (Intel Xeon).", "rev-vdW-DF2 single point on a slab in our DFT code, with a search for lower electronic states, 3 runs (48 to 55 atoms): 46 to 266 s each on 16 vCPUs (AMD EPYC).", "r²SCAN+rVV10 single point on a slab in our DFT code, with a search for lower electronic states, 2 runs (48 to 55 atoms): 94 to 124 s each on 16 vCPUs (AMD EPYC).", "optB88-vdW single point on a slab in our DFT code, with a search for lower electronic states, 2 runs (48 to 55 atoms): 55 to 168 s each on 16 vCPUs (Intel Xeon).", "RPBE single point on a slab in our DFT code, with a search for lower electronic states, 2 runs (48 to 55 atoms): 33 to 72 s each on 16 vCPUs (AMD EPYC, Intel Xeon).", "searches for saddles and their ends with a learned potential, and not DFT (55 atoms): 40 s on one shared H100.", "rev-vdW-DF2 force constants of an adsorbate by finite differences in our DFT code, 2 runs (55 atoms): 330 to 474 s each on 16 vCPUs (AMD EPYC)."]}